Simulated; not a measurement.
{"material": "amorphous SiO₂/largely crystalline HfO₂ with an oxide layer of 75% Sc and 25% La", "family": "dipole layers between amorphous silica and largely crystalline hafnia", "design": {"dopant": "La", "codopant": "Sc", "share": 75}, "added_cations_1e14_per_cm2": {"La": 1.81, "Sc": 5.44}, "method": "Learned potentials made this structure. NEP89 quenched the two films, and PET-MAD relaxed them, and then, with every mass set to 25 u, melted the middle of the stack at 5000 K, held it at 3200 K for 4.5 ps, cooled it to 1400 K in 9 ps and then to 100 K, and relaxed it. r²SCAN at 500 eV (PAW, Γ point, dipole correction) then relaxed it for up to 12 steps, towards 0.12 eV/Å. Atoms tagged 0 stayed where the potentials put them, and those tagged 2 moved as one body. The undoped stacks' and crystalline oxides' values were calculated beforehand in the DFT code, with the same PAW files. A threshold shift is the vacuum step of a blank, which is the same stack with a layer of HfO₂, less this stack's.", "check_against_measurements": "This method missed its check: for six elements, differences between mean shifts were 0.32 V off, where 0.25 was allowed and predicting no change gives 0.44. That supports a large change's direction, and not its size. The other quantities are unchecked. Measured with Sc alone, in other stacks: −0.05 V for a whole film of its oxide, with fixed charge taken out (Adachi et al., ECS Transactions 11(4), 157, 2007).", "limits": "There is no silicon channel, gate metal or fixed charge, and the layer was put at the interface by hand. The potentials have no explicit long-range electrostatics. PET-MAD's energies favour large dipoles more than r²SCAN's do, so it probably exaggerates differences between layers. The slab's free faces can set its gap. The melt's height is fixed by an assumed volume for each oxide, which the added thickness mostly repeats.", "note": "This is one small glass. Its step scatters from glass to glass by 0.6 to 1.2 V, depending on the layer, so only the mean of many is a prediction. A state's shares are as the DFT code divides it among the atoms, and another division would give other shares.", "zero_of_the_shifts": "The blank only adds HfO₂ to HfO₂, which should shift nothing, yet its vacuum step lies 0.26 ± 0.05 V from that of the stack with no layer, for an unknown cause. So the zero of these shifts is unsure by about that much, and those from the blank were mostly more negative than the measured ones.", "threshold_shift_of_all_cells_V": {"mean": -0.344, "standard_error": 0.061, "cells": 128, "mean_from_the_stack_with_no_layer": -0.079}, "r2SCAN": {"vacuum_step_hafnia_less_silica_eV": -0.872, "slab_gap_eV": 4.214, "highest_filled_state_shares": {"O": 0.95, "Si": 0.0, "Hf": 0.04, "La": 0.0, "Sc": 0.0}, "lowest_empty_state_shares": {"O": 0.29, "Si": 0.01, "Hf": 0.12, "La": 0.16, "Sc": 0.41}, "threshold_shift_V": -0.95, "largest_force_left_eV_per_angstrom": 0.106, "dopants": {"La": {"effective_coordination_number": 6.78, "oxygen_bond_angstrom": 2.53, "share_of_its_oxygens_on_Si": 0.4, "share_of_its_oxygens_on_Hf": 0.67}, "Sc": {"effective_coordination_number": 4.51, "oxygen_bond_angstrom": 2.045, "share_of_its_oxygens_on_Si": 0.5, "share_of_its_oxygens_on_Hf": 0.58}}, "Si_O_Si_bridges": 41, "oxygens_on_one_Si": 14, "O_O_bonds": 0}, "structure_from_the_learned_potentials": {"cell_angstrom": [10.5, 10.5, 29.0], "elements": "O O Si O O O O O O Si Si Si Si O O Si O Si O O O Si Si O O Si O O Si O O O O Si O Si Si O O Si O O O O O O O O Si O O O Si O O O O Si Si Si Si O Si Si O O O O O Si O O Hf O O Hf O Hf Hf O O O Hf Hf O O Hf O Hf O Hf O O O Hf O Hf O O O O O Hf O O O O O O O O O O O O O O O O Hf O O Hf Hf O O O Hf O O Hf Hf O O O Hf O O Hf Hf O Hf Hf Hf O La O O Sc Sc O Sc Sc O Sc O Sc O O O O O O La", "tags": "11001001010010001110111011101010100111100110100101100101011000010011101021212121212121112222221211111221222211121111211111121122221122221221212211111111111111111111", "positions_angstrom": [[2.268, 8.591, 13.64], [4.634, 8.176, 10.046], [0.344, 5.976, 6.266], [9.718, 9.804, 5.455], [3.923, 1.253, 9.531], [4.152, 6.838, 7.953], [7.251, 0.693, 5.339], [8.301, 4.513, 11.471], [0.529, 8.757, 7.573], [6.777, 1.056, 11.022], [0.458, 9.596, 8.945], [3.5, 6.407, 6.526], [3.878, 4.427, 11.986], [6.832, 5.11, 6.816], [0.654, 3.058, 7.998], [5.507, 4.121, 6.684], [6.938, 10.466, 9.814], [9.447, 8.623, 11.352], [7.94, 5.679, 9.174], [6.113, 8.684, 7.959], [1.682, 1.819, 10.419], [4.744, 2.727, 9.54], [8.036, 5.958, 10.76], [4.323, 5.068, 6.069], [1.223, 8.19, 17.833], [2.664, 0.505, 10.31], [0.988, 4.084, 14.837], [5.189, 3.599, 8.192], [0.548, 2.107, 9.306], [5.562, 2.706, 5.812], [2.349, 4.34, 12.59], [8.28, 10.356, 7.542], [6.142, 0.558, 12.426], [6.818, 10.139, 8.225], [4.544, 0.043, 5.423], [1.681, 9.266, 16.625], [1.653, 5.174, 13.807], [5.191, 8.186, 12.738], [9.743, 9.142, 9.848], [5.759, 1.071, 5.976], [3.595, 9.379, 7.573], [4.774, 3.699, 13.134], [6.098, 2.353, 10.316], [9.48, 6.137, 7.196], [0.362, 9.46, 15.708], [8.721, 3.647, 7.546], [3.735, 7.748, 5.564], [1.937, 9.627, 9.711], [0.486, 8.895, 5.939], [9.893, 2.819, 10.182], [6.603, 6.62, 11.145], [1.92, 6.02, 6.744], [4.563, 8.34, 8.377], [8.095, 1.809, 11.661], [1.916, 9.595, 5.494], [3.938, 3.761, 10.508], [0.292, 7.362, 5.37], [5.138, 7.291, 11.351], [1.705, 9.853, 12.812], [8.717, 0.44, 6.071], [3.476, 9.358, 5.945], [0.119, 4.393, 5.787], [10.071, 3.192, 6.782], [9.111, 3.092, 11.563], [9.642, 1.796, 6.069], [0.574, 0.648, 8.569], [2.878, 10.422, 11.808], [9.085, 1.109, 14.957], [3.303, 2.214, 16.08], [8.234, 5.179, 7.683], [8.134, 9.285, 11.925], [5.866, 0.78, 7.572], [6.626, 5.934, 22.134], [5.795, 3.683, 15.768], [4.877, 7.048, 21.843], [9.952, 4.733, 16.121], [6.625, 4.562, 23.606], [4.81, 4.563, 19.494], [1.379, 3.271, 23.234], [8.373, 0.471, 17.845], [3.128, 4.562, 23.605], [6.716, 0.507, 20.016], [8.378, 8.521, 23.23], [3.275, 1.844, 18.018], [1.38, 9.776, 21.648], [4.876, 0.331, 17.962], [8.407, 4.62, 19.548], [10.041, 5.867, 19.94], [3.126, 5.934, 22.132], [3.127, 9.812, 23.606], [10.127, 0.688, 22.13], [10.127, 4.564, 23.607], [3.127, 2.121, 23.661], [6.627, 7.371, 23.659], [1.498, 9.571, 19.541], [1.379, 4.526, 21.651], [9.99, 7.086, 18.146], [0.846, 5.36, 17.831], [8.566, 8.514, 14.47], [3.018, 8.503, 16.078], [8.21, 4.586, 15.204], [8.375, 4.526, 21.652], [8.378, 3.27, 23.234], [6.566, 8.536, 19.399], [10.127, 2.123, 23.658], [3.126, 7.37, 23.657], [4.877, 1.799, 21.844], [10.127, 7.374, 23.658], [10.194, 2.781, 16.661], [10.099, 8.468, 19.692], [8.496, 5.574, 17.676], [8.376, 9.776, 21.646], [6.824, 10.454, 15.1], [10.201, 0.451, 19.874], [1.25, 0.648, 13.636], [5.299, 5.62, 17.834], [8.377, 7.05, 21.843], [5.047, 2.668, 19.02], [6.628, 5.397, 20.058], [6.618, 5.438, 16.27], [3.073, 5.632, 20.019], [7.951, 2.962, 18.517], [8.588, 9.89, 15.922], [6.627, 0.685, 22.134], [10.029, 3.371, 19.85], [3.075, 0.448, 20.003], [10.126, 9.814, 23.6], [1.378, 8.521, 23.23], [4.877, 9.772, 21.649], [1.379, 1.802, 21.844], [8.32, 9.512, 19.421], [1.384, 4.28, 19.458], [4.878, 4.524, 21.649], [6.628, 2.121, 23.66], [6.628, 9.812, 23.605], [4.878, 8.518, 23.233], [1.894, 0.043, 17.629], [8.377, 1.802, 21.843], [3.127, 0.685, 22.135], [9.868, 1.946, 18.473], [1.377, 7.051, 21.842], [4.886, 9.586, 19.545], [10.126, 5.936, 22.135], [4.878, 3.27, 23.232], [8.637, 8.481, 17.544], [3.117, 6.577, 17.586], [3.269, 8.413, 19.305], [9.211, 7.002, 11.2], [10.493, 7.866, 14.332], [6.527, 1.512, 18.352], [1.424, 2.35, 18.758], [3.894, 7.565, 14.328], [0.268, 2.056, 14.505], [4.148, 6.056, 11.804], [3.972, 3.693, 15.034], [3.136, 4.006, 18.255], [6.844, 9.317, 13.368], [0.607, 6.262, 13.373], [10.322, 6.734, 16.0], [0.263, 9.057, 12.273], [2.96, 5.709, 14.742], [5.523, 6.746, 15.316], [9.772, 2.997, 13.018], [7.239, 2.242, 14.139]]}, "structure_after_r2SCAN": {"cell_angstrom": [10.5, 10.5, 29.0], "elements": "O O Si O O O O O O Si Si Si Si O O Si O Si O O O Si Si O O Si O O Si O O O O Si O Si Si O O Si O O O O O O O O Si O O O Si O O O O Si Si Si Si O Si Si O O O O O Si O O Hf O O Hf O Hf Hf O O O Hf Hf O O Hf O Hf O Hf O O O Hf O Hf O O O O O Hf O O O O O O O O O O O O O O O O Hf O O Hf Hf O O O Hf O O Hf Hf O O O Hf O O Hf Hf O Hf Hf Hf O La O O Sc Sc O Sc Sc O Sc O Sc O O O O O O La", "tags": "11001001010010001110111011101010100111100110100101100101011000010011101021212121212121112222221211111221222211121111211111121122221122221221212211111111111111111111", "positions_angstrom": [[2.198, 8.471, 13.459], [4.606, 8.185, 10.03], [0.344, 5.976, 6.266], [9.718, 9.804, 5.455], [3.88, 1.247, 9.483], [4.152, 6.838, 7.953], [7.251, 0.693, 5.339], [8.3, 4.528, 11.456], [0.529, 8.757, 7.573], [6.735, 1.068, 10.997], [0.458, 9.596, 8.945], [3.5, 6.407, 6.526], [3.788, 4.418, 11.894], [6.832, 5.11, 6.816], [0.654, 3.058, 7.998], [5.507, 4.121, 6.684], [6.916, 10.482, 9.798], [9.373, 8.673, 11.292], [7.942, 5.688, 9.166], [6.113, 8.684, 7.959], [1.651, 1.814, 10.427], [4.703, 2.717, 9.505], [8.001, 5.964, 10.751], [4.323, 5.068, 6.069], [1.105, 8.135, 17.626], [2.642, 0.507, 10.296], [0.942, 4.041, 14.723], [5.189, 3.599, 8.192], [0.532, 2.102, 9.301], [5.562, 2.706, 5.812], [2.24, 4.327, 12.424], [8.28, 10.356, 7.542], [6.069, 0.567, 12.376], [6.818, 10.139, 8.225], [4.544, 0.043, 5.423], [1.58, 9.203, 16.425], [1.558, 5.124, 13.664], [5.133, 8.167, 12.671], [9.701, 9.144, 9.784], [5.759, 1.071, 5.976], [3.595, 9.379, 7.573], [4.663, 3.691, 13.049], [6.046, 2.355, 10.295], [9.48, 6.137, 7.196], [0.26, 9.371, 15.511], [8.721, 3.647, 7.546], [3.735, 7.748, 5.564], [1.918, 9.612, 9.719], [0.486, 8.895, 5.939], [9.836, 2.788, 10.133], [6.545, 6.578, 11.112], [1.92, 6.02, 6.744], [4.563, 8.34, 8.377], [8.03, 1.844, 11.642], [1.916, 9.595, 5.494], [3.867, 3.763, 10.421], [0.292, 7.362, 5.37], [5.088, 7.263, 11.305], [1.677, 9.812, 12.742], [8.717, 0.44, 6.071], [3.476, 9.358, 5.945], [0.119, 4.393, 5.787], [10.071, 3.192, 6.782], [9.085, 3.092, 11.525], [9.642, 1.796, 6.069], [0.574, 0.648, 8.569], [2.875, 10.427, 11.786], [9.047, 1.047, 14.802], [3.113, 2.139, 15.868], [8.234, 5.179, 7.683], [8.069, 9.367, 11.836], [5.866, 0.78, 7.572], [6.483, 5.89, 21.903], [5.696, 3.562, 15.676], [4.734, 7.003, 21.612], [9.849, 4.694, 15.919], [6.482, 4.517, 23.375], [4.677, 4.483, 19.281], [1.236, 3.226, 23.003], [8.262, 0.434, 17.645], [2.985, 4.517, 23.374], [6.568, 0.476, 19.773], [8.234, 8.476, 22.998], [3.132, 1.779, 17.808], [1.237, 9.732, 21.416], [4.734, 0.273, 17.716], [8.262, 4.577, 19.326], [9.875, 5.842, 19.721], [2.983, 5.89, 21.9], [2.984, 9.767, 23.375], [9.984, 0.643, 21.899], [9.984, 4.52, 23.375], [2.984, 2.076, 23.429], [6.484, 7.326, 23.428], [1.371, 9.516, 19.327], [1.236, 4.481, 21.419], [9.863, 7.052, 17.95], [0.719, 5.318, 17.63], [8.442, 8.458, 14.317], [2.929, 8.452, 15.904], [8.095, 4.495, 15.016], [8.232, 4.481, 21.42], [8.234, 3.226, 23.002], [6.435, 8.499, 19.188], [9.984, 2.078, 23.427], [2.983, 7.326, 23.425], [4.734, 1.755, 21.612], [9.984, 7.329, 23.426], [10.089, 2.753, 16.484], [9.984, 8.44, 19.486], [8.36, 5.531, 17.452], [8.232, 9.731, 21.415], [6.748, 10.433, 15.018], [10.053, 0.421, 19.673], [1.272, 0.572, 13.632], [5.157, 5.544, 17.627], [8.234, 7.006, 21.611], [4.906, 2.601, 18.786], [6.482, 5.344, 19.832], [6.525, 5.346, 16.116], [2.94, 5.568, 19.78], [7.795, 2.923, 18.296], [8.516, 9.846, 15.762], [6.484, 0.64, 21.902], [9.891, 3.349, 19.624], [2.947, 0.413, 19.77], [9.983, 9.769, 23.368], [1.235, 8.476, 22.999], [4.734, 9.728, 21.418], [1.236, 1.758, 21.612], [8.184, 9.477, 19.218], [1.258, 4.222, 19.239], [4.735, 4.479, 21.417], [6.485, 2.076, 23.428], [6.485, 9.767, 23.374], [4.735, 8.474, 23.001], [1.755, -0.005, 17.413], [8.234, 1.757, 21.611], [2.984, 0.64, 21.903], [9.731, 1.909, 18.281], [1.234, 7.006, 21.61], [4.763, 9.556, 19.319], [9.983, 5.892, 21.903], [4.735, 3.225, 23.001], [8.508, 8.437, 17.364], [2.99, 6.518, 17.397], [3.142, 8.375, 19.11], [9.13, 7.05, 11.2], [10.372, 7.8, 14.15], [6.385, 1.462, 18.075], [1.295, 2.293, 18.575], [3.816, 7.492, 14.182], [0.255, 1.996, 14.437], [4.073, 6.049, 11.744], [3.861, 3.655, 14.938], [3.004, 3.948, 18.012], [6.764, 9.313, 13.279], [0.478, 6.176, 13.225], [10.193, 6.688, 15.814], [0.192, 9.099, 12.199], [2.86, 5.667, 14.596], [5.436, 6.622, 15.137], [9.813, 2.963, 12.933], [7.168, 2.21, 14.075]]}, "run_times": ["melt and quench of 2 cells with the learned potential PET-MAD, 64 runs (164 atoms): 1,986 to 5,424 s each on 4 vCPUs (AMD EPYC, Intel Xeon).", "r²SCAN relaxation, 128 runs (164 atoms): 110 to 802 s each on 16 vCPUs (AMD EPYC, Intel Xeon).", "HSE06 single point, 4 runs (164 atoms): 373 to 626 s each on 16 vCPUs (AMD EPYC, Intel Xeon)."]}